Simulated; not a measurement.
{"material": "amorphous SiO₂/largely crystalline HfO₂ with an oxide layer of 75% Nb and 25% Be", "family": "dipole layers between amorphous silica and largely crystalline hafnia", "design": {"dopant": "Nb", "codopant": "Be", "share": 25}, "added_cations_1e14_per_cm2": {"Be": 1.81, "Nb": 5.44}, "method": "Learned potentials made this structure. NEP89 quenched the two films, and PET-MAD relaxed them, and then, with every mass set to 25 u, melted the middle of the stack at 5000 K, held it at 3200 K for 4.5 ps, cooled it to 1400 K in 9 ps and then to 100 K, and relaxed it. r²SCAN at 500 eV (PAW, Γ point, dipole correction) then relaxed it for up to 12 steps, towards 0.12 eV/Å. Atoms tagged 0 stayed where the potentials put them, and those tagged 2 moved as one body. The undoped stacks' and crystalline oxides' values were calculated beforehand in the DFT code, with the same PAW files. A threshold shift is the vacuum step of a blank, which is the same stack with a layer of HfO₂, less this stack's.", "check_against_measurements": "This method missed its check: for six elements, differences between mean shifts were 0.32 V off, where 0.25 was allowed and predicting no change gives 0.44. That supports a large change's direction, and not its size. The other quantities are unchecked. No measured shift was compared for Be. No measured shift was compared for Nb.", "limits": "There is no silicon channel, gate metal or fixed charge, and the layer was put at the interface by hand. The potentials have no explicit long-range electrostatics. PET-MAD's energies favour large dipoles more than r²SCAN's do, so it probably exaggerates differences between layers. The slab's free faces can set its gap. The melt's height is fixed by an assumed volume for each oxide, which the added thickness mostly repeats.", "note": "This is one small glass. Its step scatters from glass to glass by 0.6 to 1.2 V, depending on the layer, so only the mean of many is a prediction. A state's shares are as the DFT code divides it among the atoms, and another division would give other shares.", "zero_of_the_shifts": "The blank only adds HfO₂ to HfO₂, which should shift nothing, yet its vacuum step lies 0.26 ± 0.05 V from that of the stack with no layer, for an unknown cause. So the zero of these shifts is unsure by about that much, and those from the blank were mostly more negative than the measured ones. This layer's mean shift is negative from the blank and positive from the stack with no layer, so the calculation doesn't show which way it moves a threshold.", "threshold_shift_of_all_cells_V": {"mean": -0.161, "standard_error": 0.064, "cells": 128, "mean_from_the_stack_with_no_layer": 0.104}, "r2SCAN": {"vacuum_step_hafnia_less_silica_eV": -2.136, "slab_gap_eV": 3.443, "highest_filled_state_shares": {"Si": 0.02, "O": 0.95, "Hf": 0.01, "Nb": 0.02, "Be": 0.0}, "lowest_empty_state_shares": {"Si": 0.01, "O": 0.32, "Hf": 0.02, "Nb": 0.65, "Be": 0.0}, "threshold_shift_V": 0.358, "largest_force_left_eV_per_angstrom": 0.193, "dopants": {"Be": {"effective_coordination_number": 2.91, "oxygen_bond_angstrom": 1.547, "share_of_its_oxygens_on_Si": 0.67, "share_of_its_oxygens_on_Hf": 0.67}, "Nb": {"effective_coordination_number": 4.42, "oxygen_bond_angstrom": 1.904, "share_of_its_oxygens_on_Si": 0.27, "share_of_its_oxygens_on_Hf": 0.62}}, "Si_O_Si_bridges": 40, "oxygens_on_one_Si": 16, "O_O_bonds": 0}, "structure_from_the_learned_potentials": {"cell_angstrom": [10.5, 10.5, 29.0], "elements": "Si O O Si O O O O O O O O O O Si O O O O Si O Si O Si O O O Si O O Si O Si Si O O O O O Si O O Si Si Si Si Si O O O O O O Si Si O O O Si Si Si Si O O O O O O Si Si O O O O O Hf O O Hf Hf O O O Hf Hf O Hf O Hf O O Hf O O O O O O O O O O Hf Hf O Hf O Hf Hf Hf O O Hf O O O O O O O O Hf O O O O O O Hf O O Hf O Hf Hf O Hf O Hf Hf Hf O O O O O O O Nb O Nb O O O Nb O Nb O Be Nb O O O O O O Nb O Be", "tags": "0110000011001011011111110101001001100110111010111110011011000011000001101222211212122212221112222212212111211111211122111211212112221111222121221111111111111111111111111", "positions_angstrom": [[5.218, 5.362, 7.91], [2.273, 6.052, 15.271], [8.061, 3.929, 9.115], [4.324, 3.213, 6.021], [1.137, 1.319, 5.837], [6.629, 0.207, 6.04], [0.399, 10.289, 7.991], [4.559, 6.758, 7.351], [1.481, 4.01, 10.074], [2.643, 0.867, 12.298], [2.836, 3.386, 5.38], [2.194, 7.564, 6.567], [0.758, 8.423, 10.015], [7.838, 1.337, 8.157], [1.211, 2.661, 9.191], [9.909, 5.594, 10.076], [4.456, 1.588, 6.15], [7.774, 6.657, 9.163], [4.073, 5.11, 11.73], [7.213, 2.619, 12.026], [5.189, 5.1, 9.495], [4.704, 9.584, 9.269], [4.195, 10.445, 10.528], [3.257, 1.25, 10.846], [0.028, 6.51, 5.419], [7.246, 6.06, 13.001], [10.154, 7.907, 7.572], [0.58, 4.996, 11.007], [5.563, 3.87, 5.145], [4.366, 4.037, 7.444], [0.548, 3.588, 13.584], [4.326, 9.26, 6.199], [7.028, 4.199, 5.847], [8.786, 5.389, 8.915], [1.466, 6.198, 11.72], [3.38, 8.829, 8.563], [7.637, 2.713, 6.055], [6.02, 8.636, 9.542], [8.721, 7.998, 13.951], [1.472, 2.885, 6.116], [0.068, 4.587, 14.777], [7.678, 8.119, 11.465], [7.58, 8.15, 9.841], [0.607, 7.782, 6.249], [0.836, 5.459, 15.907], [0.201, 0.11, 6.37], [7.396, 7.691, 12.98], [4.083, 2.66, 10.66], [2.148, 3.877, 13.413], [6.581, 1.387, 12.904], [2.133, 8.627, 12.349], [1.792, 2.91, 7.707], [9.182, 0.542, 6.058], [4.838, 4.11, 10.746], [8.512, 2.369, 9.275], [9.522, 5.233, 7.468], [8.782, 9.116, 9.315], [2.002, 1.411, 9.836], [10.381, 8.952, 8.804], [7.81, 1.194, 6.555], [5.103, 0.162, 6.592], [3.623, 8.076, 7.138], [10.123, 2.333, 9.129], [8.119, 1.998, 10.833], [5.194, 0.178, 8.199], [0.514, 9.245, 5.535], [6.644, 5.122, 7.142], [0.252, 3.848, 5.643], [9.777, 5.136, 5.881], [2.503, 9.963, 13.15], [10.398, 4.063, 12.172], [8.309, 4.967, 5.159], [0.257, 4.614, 20.049], [5.431, 8.531, 22.03], [5.432, 5.812, 21.846], [1.934, 7.066, 23.427], [1.933, 5.813, 21.846], [1.753, 9.632, 18.309], [7.113, 8.508, 18.566], [5.429, 1.811, 23.419], [7.167, 1.952, 19.964], [3.679, 0.518, 23.784], [3.679, 10.395, 20.04], [7.18, 9.649, 22.316], [0.181, 4.404, 22.333], [1.928, 3.286, 22.037], [10.435, 8.747, 18.351], [7.177, 2.958, 23.853], [8.928, 1.811, 23.422], [8.93, 3.289, 22.04], [4.93, 5.269, 14.354], [5.182, 9.282, 15.254], [10.038, 9.29, 16.246], [7.18, 8.213, 23.849], [1.924, 0.563, 21.832], [8.935, 5.817, 21.852], [8.927, 0.564, 21.833], [1.933, 8.533, 22.029], [3.212, 7.737, 20.032], [0.178, 2.958, 23.855], [5.429, 0.56, 21.832], [5.311, 7.34, 18.595], [3.68, 4.401, 22.326], [1.762, 0.617, 19.728], [7.163, 4.552, 20.169], [3.66, 8.706, 18.259], [3.682, 8.215, 23.848], [2.099, 6.198, 19.673], [7.166, 3.33, 18.397], [0.053, 3.255, 18.33], [7.137, 9.87, 20.229], [7.278, 7.022, 19.987], [5.432, 7.065, 23.428], [3.641, 10.462, 16.758], [2.449, 6.943, 17.785], [2.375, 2.157, 18.553], [7.177, 0.516, 23.788], [3.684, 5.77, 23.8], [8.802, 7.374, 17.99], [6.182, 8.386, 13.761], [0.077, 9.881, 20.166], [3.682, 9.649, 22.312], [5.527, 9.782, 18.276], [3.783, 4.978, 20.091], [7.182, 5.77, 23.806], [7.157, 8.612, 16.412], [8.932, 8.536, 22.038], [8.89, 4.558, 18.212], [8.881, 0.832, 19.738], [5.431, 3.285, 22.034], [0.189, 5.77, 23.809], [1.927, 1.811, 23.42], [3.872, 9.743, 13.946], [5.581, 0.658, 19.726], [3.081, 5.53, 13.306], [10.404, 6.744, 16.148], [0.182, 9.651, 22.314], [0.176, 0.516, 23.789], [8.934, 7.068, 23.434], [9.042, 5.959, 19.644], [7.18, 4.403, 22.331], [5.879, 0.696, 15.539], [3.678, 2.959, 23.849], [0.186, 8.214, 23.848], [8.635, 0.778, 15.061], [1.361, 10.237, 14.319], [0.569, 1.612, 16.746], [5.771, 4.815, 18.122], [7.117, 1.756, 14.75], [8.819, 2.114, 18.077], [6.754, 4.973, 14.478], [7.632, 6.069, 15.637], [5.359, 2.084, 18.219], [6.259, 3.723, 11.394], [8.787, 7.791, 15.815], [7.725, 3.414, 13.429], [3.705, 1.782, 17.157], [1.099, 4.59, 17.239], [1.401, 7.842, 11.271], [0.069, 0.653, 15.313], [3.571, 2.793, 15.773], [8.766, 9.87, 18.399], [0.239, 7.177, 19.624], [0.143, 1.895, 19.87], [0.158, 2.091, 14.002], [6.944, 3.326, 15.854], [5.554, 5.802, 19.652], [4.125, 7.93, 16.285], [3.034, 6.869, 16.366]]}, "structure_after_r2SCAN": {"cell_angstrom": [10.5, 10.5, 29.0], "elements": "Si O O Si O O O O O O O O O O Si O O O O Si O Si O Si O O O Si O O Si O Si Si O O O O O Si O O Si Si Si Si Si O O O O O O Si Si O O O Si Si Si Si O O O O O O Si Si O O O O O Hf O O Hf Hf O O O Hf Hf O Hf O Hf O O Hf O O O O O O O O O O Hf Hf O Hf O Hf Hf Hf O O Hf O O O O O O O O Hf O O O O O O Hf O O Hf O Hf Hf O Hf O Hf Hf Hf O O O O O O O Nb O Nb O O O Nb O Nb O Be Nb O O O O O O Nb O Be", "tags": "0110000011001011011111110101001001100110111010111110011011000011000001101222211212122212221112222212212111211111211122111211212112221111222121221111111111111111111111111", "positions_angstrom": [[5.218, 5.362, 7.91], [2.164, 6.12, 15.098], [8.043, 3.923, 9.104], [4.324, 3.213, 6.021], [1.137, 1.319, 5.837], [6.629, 0.207, 6.04], [0.399, 10.289, 7.991], [4.559, 6.758, 7.351], [1.412, 3.972, 10.109], [2.578, 0.843, 12.197], [2.836, 3.386, 5.38], [2.194, 7.564, 6.567], [0.753, 8.447, 10.027], [7.838, 1.337, 8.157], [1.189, 2.65, 9.173], [9.852, 5.593, 10.08], [4.456, 1.588, 6.15], [7.759, 6.662, 9.086], [4.05, 5.131, 11.621], [7.214, 2.589, 11.984], [5.246, 5.084, 9.482], [4.703, 9.576, 9.248], [4.208, 10.448, 10.508], [3.245, 1.242, 10.775], [0.028, 6.51, 5.419], [7.186, 5.997, 12.818], [10.154, 7.907, 7.572], [0.522, 4.999, 11.006], [5.563, 3.87, 5.145], [4.366, 4.037, 7.444], [0.647, 3.505, 13.51], [4.326, 9.26, 6.199], [7.028, 4.199, 5.847], [8.757, 5.383, 8.891], [1.435, 6.216, 11.648], [3.38, 8.829, 8.563], [7.637, 2.713, 6.055], [6.006, 8.616, 9.462], [8.624, 7.984, 13.76], [1.472, 2.885, 6.116], [0.255, 4.175, 14.952], [7.628, 8.126, 11.36], [7.563, 8.153, 9.747], [0.607, 7.782, 6.249], [0.84, 5.416, 15.804], [0.201, 0.11, 6.37], [7.299, 7.628, 12.83], [4.053, 2.658, 10.596], [2.182, 3.953, 13.243], [6.59, 1.342, 12.844], [2.323, 8.52, 12.274], [1.792, 2.91, 7.707], [9.182, 0.542, 6.058], [4.829, 4.091, 10.699], [8.508, 2.369, 9.248], [9.522, 5.233, 7.468], [8.775, 9.125, 9.271], [1.993, 1.391, 9.772], [10.381, 8.952, 8.804], [7.81, 1.194, 6.555], [5.103, 0.162, 6.592], [3.623, 8.076, 7.138], [10.111, 2.318, 9.094], [8.13, 1.987, 10.802], [5.194, 0.178, 8.199], [0.514, 9.245, 5.535], [6.644, 5.122, 7.142], [0.252, 3.848, 5.643], [9.777, 5.136, 5.881], [2.591, 9.928, 13.024], [10.35, 4.156, 12.247], [8.309, 4.967, 5.159], [0.141, 4.65, 19.76], [5.304, 8.605, 21.68], [5.306, 5.886, 21.496], [1.808, 7.14, 23.078], [1.807, 5.886, 21.496], [1.636, 9.892, 17.988], [7.029, 8.553, 18.252], [5.302, 1.885, 23.069], [7.061, 1.992, 19.567], [3.553, 0.592, 23.434], [3.558, 10.436, 19.707], [7.054, 9.722, 21.966], [0.055, 4.477, 21.984], [1.802, 3.36, 21.687], [10.486, 8.723, 18.104], [7.051, 3.032, 23.504], [8.801, 1.885, 23.072], [8.804, 3.363, 21.691], [4.864, 5.34, 14.219], [5.206, 9.277, 15.112], [10.074, 9.189, 16.004], [7.054, 8.286, 23.5], [1.798, 0.636, 21.483], [8.808, 5.891, 21.502], [8.801, 0.638, 21.483], [1.806, 8.607, 21.68], [3.022, 7.697, 19.607], [0.052, 3.031, 23.505], [5.303, 0.634, 21.482], [5.174, 7.419, 18.269], [3.554, 4.475, 21.976], [1.632, 0.766, 19.438], [7.038, 4.623, 19.821], [3.489, 8.849, 18.025], [3.556, 8.288, 23.499], [1.858, 6.139, 19.251], [7.068, 3.379, 18.014], [-0.018, 3.26, 18.041], [7.022, 9.94, 19.878], [7.148, 7.073, 19.648], [5.305, 7.138, 23.079], [3.536, 10.729, 16.524], [1.859, 7.402, 17.415], [2.178, 2.4, 18.374], [7.051, 0.59, 23.439], [3.558, 5.843, 23.451], [8.769, 7.368, 17.709], [6.053, 8.271, 13.602], [0.003, 9.952, 19.855], [3.555, 9.723, 21.962], [5.426, 9.835, 17.923], [3.637, 5.024, 19.731], [7.055, 5.843, 23.456], [7.082, 8.596, 16.15], [8.805, 8.609, 21.688], [8.819, 4.566, 17.894], [8.752, 0.842, 19.366], [5.305, 3.359, 21.684], [0.062, 5.844, 23.459], [1.801, 1.885, 23.071], [3.994, 9.891, 13.772], [5.461, 0.724, 19.362], [3.054, 5.649, 13.148], [10.198, 6.523, 15.728], [0.056, 9.725, 21.964], [0.05, 0.59, 23.439], [8.807, 7.142, 23.084], [8.889, 5.984, 19.325], [7.054, 4.477, 21.981], [5.989, 0.637, 15.434], [3.552, 3.032, 23.5], [0.059, 8.288, 23.498], [8.737, 0.743, 14.842], [1.431, 10.079, 14.195], [0.621, 1.664, 16.472], [5.669, 4.886, 17.773], [7.182, 1.724, 14.651], [8.745, 2.117, 17.708], [6.668, 4.965, 14.325], [7.505, 6.077, 15.455], [5.16, 2.192, 17.952], [6.207, 3.672, 11.409], [8.767, 7.773, 15.605], [7.752, 3.384, 13.363], [3.486, 2.012, 16.917], [1.166, 4.864, 17.309], [1.446, 7.819, 11.218], [0.145, 0.606, 15.085], [3.468, 3.007, 15.512], [8.731, 9.833, 18.09], [0.087, 7.204, 19.459], [-0.036, 1.969, 19.582], [0.32, 1.944, 13.709], [6.892, 3.312, 15.743], [5.401, 5.863, 19.294], [3.874, 8.097, 16.065], [2.64, 7.222, 16.083]]}, "run_times": ["melt and quench of 2 cells with the learned potential PET-MAD, 64 runs (169 atoms): 3,645 to 6,798 s each on 4 vCPUs (AMD EPYC).", "r²SCAN relaxation, 128 runs (169 atoms): 113 to 1,267 s each on 16 vCPUs (AMD EPYC, Intel Xeon).", "HSE06 single point, 4 runs (169 atoms): 490 to 841 s each on 16 vCPUs (AMD EPYC, Intel Xeon)."]}